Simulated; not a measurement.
{"formula": "Ca5Ga2As6", "space_group": "Pbam", "property": "point defect", "of": {"defect": "Si on As's site", "site": ["As", "4h", 0.019, 0.407, 0.5]}, "method": {"name": "HSE06 supercell at one k-point, with the atoms held where r²SCAN left them after a search in PBEsol, and corrected for its size", "program": "VASP 6.6.1, with our DFT code for the band gap and the permittivities, and pydefect 0.10.1 for the correction", "known_error": "Only two deep acceptors' levels were checked, which were 0.06 and 0.13 eV deeper than measured; it binds localised holes less deeply than our study in r²SCAN, by up to 2 eV in the widest gaps."}, "notes": ["Only the nearest neighbours are listed, so longer bonds may be left out."], "caution": "Some of these results are doubtful; see the notes after them.", "values": {"host_band_gap_eV": 0.7, "stable_charges": [1, 0, -1], "further_charges_may_be_stable": true, "transition_levels": [{"charges": "+1/0", "above_valence_band_eV": 0.03, "below_conduction_band_eV": 0.67}, {"charges": "0/-1", "above_valence_band_eV": 0.46, "below_conduction_band_eV": 0.24}]}, "structure": {"cell": {"a": 11.38, "b": 13.171, "c": 4.144}, "sites": [["Ca", "2a", 0, 0, 0], ["Ca", "4g", 0.0888, 0.2518, 0], ["Ca", "4g", 0.175, 0.5145, 0], ["Ga", "4h", 0.1723, 0.7121, 0.5], ["As", "4g", 0.1613, 0.8185, 0], ["As", "4h", 0.019, 0.407, 0.5], ["As", "4h", 0.1561, 0.0976, 0.5]], "relaxed_in": "r²SCAN", "starting_structure": "a measured one from the Crystallography Open Database"}, "ground_state": {"method": "r²SCAN", "program": "our DFT code", "energy_above_hull_meV_per_atom": 0, "magnetic_order": "none"}, "notes_on_the_results": {"notes": ["Charges from +1 to −1 were calculated, in a supercell of 78 atoms whose images lie 11.4 Å apart. There, at one mean-value k-point, away from Γ, VASP relaxed ten defect structures with PBEsol, and then, with r²SCAN, the best at each charge that the defect held. A relaxation stops, often at its first step in the second functional, once it is predicted to gain under 4 meV more in the first or 8 meV in the second, and that gain is counted. One that runs out of steps may have up to 50 meV left. The size correction (after Kumagai and Oba) uses a static permittivity of 15.6 to 19.2 by axis, from our DFT code's perturbation theory with r²SCAN. That functional gives this crystal a direct gap of only 0.39 eV, so the permittivity is a rough one, from a coarse k-mesh that avoids the points of high symmetry. Of three sites it is on the one that is lowest at a charge of −1, by 0.40 and 0.90 eV in PBEsol. Its other charges were started only there, and on another site its levels may differ.", "VASP then ran HSE06 on four of the defect's structures and on the perfect cell, with the atoms held. Those are the states that were stable in r²SCAN or might become so, and the hybrid hasn't tested any other charge. The valence-band top is the perfect cell's highest level, moved by r²SCAN's step from its k-point to the true top, and the gap of 0.7 eV is HSE06's by our DFT code.", "As the Fermi level rises through the gap, the defect's charge goes from +1 to 0, then −1. (+1/0) lies 0.03 eV above the valence-band top and 0.67 eV below the conduction-band bottom. (0/−1) lies 0.46 eV above the valence-band top and 0.24 eV below the conduction-band bottom.", "Counting from the valence-band top, the study from r²SCAN's energies, in the same gap, has (0/−1) at 0.47 eV. That study's energy at a charge of 0 isn't plain r²SCAN's, whose self-interaction tends to spread a carrier. The trapped hole's energy is taken from its orbital, as calculated in the same structure without that carrier.", "At a charge of −1, it has 1 As at 2.45 Å, 1 Ga at 2.55 Å and 2 Ca at 2.99 Å, where As had 1 As at 2.49 Å, 1 Ga at 2.68 Å and 2 Ca at 3.02 Å. At a charge of 0, with one unpaired electron and 44% of the atoms' spin on one Si and one As, it has 1 As at 2.39 Å, 1 Ga at 2.56 Å and 2 Ca at 3.05 Å, where As had 1 As at 2.49 Å, 1 Ga at 2.68 Å and 2 Ca at 3.02 Å. At a charge of +1, it has 1 As at 2.34 Å, 1 Ga at 2.58 Å and 2 Ca at 3.09 Å, where As had 1 As at 2.49 Å, 1 Ga at 2.68 Å and 2 Ca at 3.02 Å.", "With self-interaction taken out, the study in r²SCAN traps a hole 0.47 eV from the valence-band top, at a charge of 0. Methods can differ by half an eV or more on such a carrier, even on one structure.", "Not every starting structure settled in the search for a distortion that traps a hole at a charge of −1, so a lower state at a charge of 0 may have been missed.", "No starting structure put a second hole into the first one's distortion, so a state with two may lie lower than any here, which would deepen its level or add one.", "The level (+1/0) lies so near the valence-band top that the charge +1 may not be stable.", "The remaining notes are on the crystal's structure and ground state.", "In r²SCAN, a gap as narrow as this crystal's is often half the real one, or less."]}, "run_times": {"this_property": ["Our DFT code, r²SCAN single point (26 atoms, 20 k-points): 24 s on 4 vCPUs (AMD EPYC).", "Our DFT code, HSE06 single point with band energies (26 atoms, 24 k-points, bands at 2 k-points): 5.7 min on 32 vCPUs (AMD EPYC).", "Our DFT code, r²SCAN single point with band energies (26 atoms, 32 k-points, bands at 4 k-points): 29 s on 4 vCPUs (AMD EPYC).", "Our DFT code, r²SCAN DFPT permittivity and Born charges with their ground state (26 atoms, 12 k-points): 6.8 min on 16 vCPUs (AMD EPYC).", "Our DFT code, r²SCAN DFPT Γ-point phonons with their ground state (26 atoms, 12 k-points): 34 min on 16 vCPUs (AMD EPYC).", "pydefect, finite-size charge corrections, 19 runs: 2 to 4 s each on 4 vCPUs (AMD EPYC), summing to 53 s.", "Its runs, timed or not, include those on the perfect crystal, and the semilocal search for the defect's structures."]}}